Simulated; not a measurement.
{"formula": "Ba2NF", "space_group": "R3m", "property": "band gap", "method": {"name": "HSE06, without phonons or spin–orbit coupling, but for the values that name the coupling", "program": "dft", "known_error": "In our tests on 150 semiconductors to which it gave 1 to 4 eV, HSE06 missed the measured gap by 0.3 eV on average, and was up to about 1 eV too narrow in ionic ones."}, "notes": ["HSE06's band edges were sought on its k-mesh, at points where the ground state's bands lie at or near their edges, and where its own levels pointed to a narrower gap. So a place that symmetry doesn't fix is usually taken from those bands, and is only rough.", "Coordinates of k are in the reciprocal axes of the conventional cell."], "structure": {"cell": {"a": 3.907, "c": 20.638}, "sites": [["Ba", "3a", 0, 0, 0], ["Ba", "3a", 0, 0, 0.185], ["N", "3a", 0, 0, 0.5924], ["F", "3a", 0, 0, 0.7609]], "relaxed_in": "r²SCAN", "starting_structure": "a calculated one from the Alexandria database"}, "values": {"band_gap_eV": 2.41, "gap_type": "indirect", "valence_top_at": "near k = (0.33, 0.35, 0.5)", "conduction_bottom_at": "zone-boundary point k = (0, 0.5, 1)", "least_direct_gap_eV": 2.48, "least_direct_gap_at": "zone-boundary point k = (0, 0.5, 1)", "band_gap_with_spin_orbit_eV": 2.39}, "ground_state": {"method": "r²SCAN", "program": "dft", "energy_above_hull_meV_per_atom": 20, "band_gap_eV": 1.73, "magnetic_order": "none"}, "notes_on_the_results": {"notes": ["The gap with spin–orbit coupling is HSE06's, less the 0.02 eV that the coupling takes from the gap in r²SCAN on this structure.", "The remaining notes are on the crystal's structure and ground state.", "The crystal's relaxation began in space group Cm with 4 atoms in the primitive cell, and ended within 0.03 Å of the higher symmetry of space group R3m.", "The crystal lies 20 meV per atom above another structure of this formula, one from the Materials Project in space group R-3m."]}, "run_times": {"this_property": ["HSE06 single point with band energies (4 atoms, 108 k-points, bands at 4 k-points): 11 s on 16 vCPUs (AMD EPYC).", "r²SCAN+SOC single point with band energies (4 atoms, 96 k-points, with a search for the band edges over many further k-points): 15 s on 16 vCPUs (AMD EPYC).", "Together these used 6.9 vCPU-minutes.", "Of these, the runs added for a study of the band edges with spin–orbit coupling (methods run: r²SCAN+SOC) used 4.0 vCPU-minutes.", "A calculation may also rest on runs that weren't added for it."]}}